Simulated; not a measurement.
{"formula": "TaZn2", "space_group": "P6_3/mmc", "property": "optical response and colour of a metal", "method": {"name": "r²SCAN", "program": "dft", "known_error": "In our tests on 21 metals, its reflectance near 633 nm missed the measured one by 4 percentage points in the median, but by 19 to 28 in copper, TiN and AuAl₂, and in an earlier test by 38 in VN."}, "notes": ["The spectrum is that of independent particles, without local fields or spin–orbit coupling. The free electrons' damping isn't calculated, but taken as 0.1 eV. The transitions between bands are smeared by 0.1 eV, and their lifetimes, which would smooth peaks and dips, are left out.", "A reflectance is a flat surface's at normal incidence, and the colour is that of its mirror reflection in daylight. They and ε are means over polarisations. The film is free-standing and has that mean ε, and the sunlight is AM1.5G. The sphere is far smaller than the wavelength, and a value for a range is a mean over photon energy.", "The lowest plasmon is taken as the first energy at which ε₁ rises through zero with an ε₂ under 2, or under 5 if that zero is sharp. The strongest peak of energy loss can lie far higher. Over 8 eV ε₁ often grazes zero, so the plasmon can be many eV wide, and another zero could have counted. Its energy hasn't been tested against measurement."], "values": {"unscreened_plasma_energy_of_free_electrons_eV": 2.78, "least_unscreened_plasma_energy_over_polarisations_eV": 2.73, "polarisation_of_plasmon_and_onset": "none, as they are those of the mean ε", "lowest_plasmon_eV": 17.38, "interband_onset_eV": null, "reflectance_percent": {"450 nm": 45, "550 nm": 49, "633 nm": 54, "650 nm": 55}, "permittivity_at_633_nm": {"ε1": -1.7, "ε2": 18}, "interband_ε2": {"0.5 eV": 66, "0.75 eV": 50, "1 eV": 48, "1.25 eV": 35, "1.5 eV": 33, "2 eV": 18, "3 eV": 13, "5 eV": 8.8}, "plasmonic_quality_−ε1/ε2_at_633_nm": 0.1, "colour_CIELAB": {"L*": 76, "a*": 1, "b*": 5, "C*": 5}, "sunlight_absorbed_by_an_opaque_piece_percent": 42, "daylight_through_a_10_nm_film_percent": 27, "width_of_hyperbolic_range_eV": 0.0, "absorption_of_a_small_sphere_in_water_um2_per_um3": {"400 to 700 nm": 16, "700 to 1350 nm": 4.3}, "mean_interband_ε2_from_800_to_2500_nm": 45}, "structure": {"cell": {"a": 4.994, "c": 16.161}, "sites": [["Ta", "4e", 0, 0, 0.0913], ["Ta", "4f", "1/3", "2/3", 0.1565], ["Zn", "4f", "1/3", "2/3", 0.6268], ["Zn", "6g", 0.5, 0, 0], ["Zn", "6h", 0.8392, 0.6784, 0.25]], "relaxed_in": "r²SCAN", "starting_structure": "a calculated one from the Materials Project"}, "ground_state": {"method": "r²SCAN", "program": "dft", "energy_above_hull_meV_per_atom": 0, "magnetic_order": "none"}, "notes_on_the_results": {"notes": ["The free electrons' plasma energy is 2.78 eV (2.7 across c and 2.9 along c). The mean ε₁ first rises through zero at 0.39 eV, but with an ε₂ of 85 that is too damped to count as a plasmon. The lowest zero that is sharp, or has little loss, is the plasmon at 17.38 eV.", "Up to 8 eV, the mean ε₂ of the transitions between bands has a local peak of 13 at 6.8 eV. It is already over 1 at 0.3 eV, the lowest energy that is looked at, so no onset is given. A clear window, in which it stays under 1 just above the plasmon, is looked for only where the plasmon lies under 5 eV.", "The absorption of a small sphere of it in water has no strong, clear peak between 0.5 and 5 eV, but rises to 45 μm² per μm³ by 5 eV. The sphere's plasmon needs ε₁ near −3.5 and a small ε₂.", "From 0.60 eV to 1.49 eV, ε₁ is negative for one polarisation and positive for another, and that is the widest of several such stretches. But to count as hyperbolic it has to be larger in size than ε₂ in both, and no such range is 0.05 eV wide. Within that stretch it comes nearest at 1.04 eV, where ε is 13 + 42i across c and −18 + 59i along c."]}, "run_times": {"this_property": ["r²SCAN single point with independent-particle optics (24 atoms, 243 k-points, 147 empty bands): 31 min on 16 vCPUs (AMD EPYC)."]}}